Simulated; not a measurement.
{"formula": "La4CoPdI2", "space_group": "P2/m", "property": "Bader charges", "method": {"name": "r²SCAN+rVV10, with Bader's analysis of the density", "program": "our DFT code", "known_error": "In our tests on over 100 crystals, our DFT code's and VASP's mean charges of an element differed by 0.01 e in the median, and by about 0.3 e at most, in perchlorates, where our DFT code's match a calculation with all the electrons."}, "notes": ["Sites are numbered by element in the order of the structure's list, and are given only where an element's atoms differ by 0.05 e or more.", "A Bader charge is not an oxidation state: in a salt it's usually smaller, and in an alloy it also counts how the atoms share the space.", "Our own script averages the atoms' charges, and gives any maximum of the density on a bond between two like atoms of a non-metal or metalloid to those atoms.", "Electrons between the atoms, as in an electride, count as an atom's unless the density has a maximum there.", "The values leave out spin–orbit coupling."], "values": {"mean_charges_e": {"La": 1.28, "Co": -1.77, "Pd": -1.71, "I": -0.82}, "charges_of_unlike_sites_e": {"La1": 1.24, "La2": 1.32}, "mean_basin_volumes_Å3": {"La": 25.9, "Co": 26.9, "Pd": 32.9, "I": 43.7}}, "structure": {"cell": {"a": 7.187, "b": 4.299, "c": 8.412, "beta": 105.4}, "sites": [["La", "2m", 0.2382, 0, 0.8175], ["La", "2n", 0.2266, 0.5, 0.1884], ["Co", "1a", 0, 0, 0], ["Pd", "1e", 0.5, 0.5, 0], ["I", "1f", 0, 0.5, 0.5], ["I", "1g", 0.5, 0, 0.5]], "relaxed_in": "r²SCAN+rVV10", "starting_structure": "a calculated one from the Alexandria database"}, "ground_state": {"method": "r²SCAN+rVV10", "program": "our DFT code", "energy_above_hull_meV_per_atom": 0, "magnetic_order": "none"}, "run_times": {"this_property": ["Our DFT code, r²SCAN+rVV10 single point with Bader charges (8 atoms, 360 k-points): 34 s on 16 vCPUs (Intel Xeon)."]}}